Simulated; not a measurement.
{"material": "amorphous BYO₃ on GaN", "family": "amorphous insulators on GaN and silicon carbide", "design": {"channel": "GaN", "host": "Y", "guest": "B", "share": 0.5, "nitrogen": 0}, "what": "one periodic stack of amorphous BYO₃ and GaN(0001), with two interfaces", "formula": "Ga120Y24B24H18N120O81", "method": "Quenched from the melt with the learned potential PET-MAD, and partly relaxed in r²SCAN with the channel's inner planes held. The barriers use this stack's line-up, HSE06 edges for the channel, and dielectric-dependent PBE0 edges for the vibrating glass. The channel is two mirrored halves, whose backs are capped with hydrogen and face each other across a gap.", "check_against_measurements": {"summary": "Barriers for holes were compared with 18 photoemission values from three groups, mostly of simple oxides on GaN. A change of insulator within one group's values was 0.63 eV off, against 1.03 eV for predicting no change, but among the metal oxides alone it was hardly better than predicting no change. Barriers for electrons failed the same check (1.6 eV off, no better than no change), and oxynitrides, the interface's own dipole and the other properties are unchecked.", "properties": {"barrier for holes": {"bar": "missed, with an error in a change of 0.63 eV, where 0.5 was allowed and predicting no change gives 1.03", "least_change_taken_as_resolved": "0.65 eV"}}, "failed": {"barrier for electrons": "an error in a change of 1.63 eV, against a bar of 0.50 and 1.60 for predicting no change"}}, "known_limit": "Against 12 measured cases on GaN and SiC, ten of this method's conduction edges were within about 0.8 eV, as often high as low. MgO's was about 3 eV too low, and that of an oxide of Al and Ti 1.5 eV too high. So a change in the barrier for electrons between insulators was no better than predicting none.", "caveats": ["By our own rule, a cell is partly crystallised if its cations' strongest Bragg peak is over half a perfect crystal's. Glassy ones have 0.15 to 0.4 of it, and some lie between.", "The hybrid's gaps of these glasses can miss those of real films by about 2 eV either way. Silica's is 9.9 eV against a measured 8.9 (Afanas'ev and Stesmans, 2000), and MgO's barriers on GaN are 2.3 eV for holes and 0.1 for electrons, against a measured 1.2 and 2.8 (Supardan and colleagues, 2019)."], "quench_ps": 14.1, "partly_crystallised": false, "strongest_bragg_peak_of_the_cations": 0.192, "barriers_ev": {"electrons": 2.619, "holes": 1.424}, "r2scan_gap_at_one_k_point_ev": 1.979, "largest_force_left_ev_angstrom": 0.118, "structure_from_learned_potential": {"lattice_angstrom": [[9.567, 5.524, 0.0], [-9.567, 5.524, 0.0], [0.0, 0.0, 46.15]], "sites_fractional": [["Ga", 0.0015, 0.4995, 0.6067], ["Ga", 0.1646, 0.8255, 0.6059], ["Ga", 0.0067, 0.9965, 0.6072], ["Ga", 0.1699, 0.3346, 0.6042], ["Ga", 0.3274, 0.6652, 0.6072], ["Ga", 0.3341, 0.1607, 0.6091], ["Ga", 0.4932, 0.4982, 0.6076], ["Ga", 0.6657, 0.8325, 0.6079], ["Ga", 0.4996, 0.0003, 0.6066], ["Ga", 0.6715, 0.3343, 0.6088], ["Ga", 0.8358, 0.6663, 0.6073], ["Ga", 0.8417, 0.1675, 0.6121], ["N", 0.1661, 0.6635, 0.5913], ["N", 0.3313, 0.9962, 0.5933], ["N", 0.172, 0.1664, 0.5933], ["N", 0.334, 0.504, 0.5925], ["N", 0.4993, 0.8321, 0.5945], ["N", 0.5005, 0.3325, 0.5959], ["N", 0.6631, 0.6638, 0.595], ["N", 0.836, 0.9981, 0.5958], ["N", 0.6722, 0.1655, 0.5956], ["N", 0.8337, 0.4991, 0.5937], ["N", 0.001, 0.8303, 0.5925], ["N", 0.9995, 0.3303, 0.5939], ["Ga", 0.1666, 0.6662, 0.5505], ["Ga", 0.3326, 0.9996, 0.5514], ["Ga", 0.1677, 0.1659, 0.5514], ["Ga", 0.3338, 0.5013, 0.5508], ["Ga", 0.4996, 0.8328, 0.5518], ["Ga", 0.5001, 0.3329, 0.5525], ["Ga", 0.6662, 0.6664, 0.5521], ["Ga", 0.8339, 0.0005, 0.5526], ["Ga", 0.6685, 0.1669, 0.5526], ["Ga", 0.8335, 0.5, 0.5517], ["Ga", 0.0002, 0.8329, 0.5511], ["Ga", 0.9989, 0.3325, 0.5517], ["N", 0.0, 0.5, 0.5378], ["N", 0.1667, 0.8333, 0.5378], ["N", 0.0, 0.0, 0.5378], ["N", 0.1667, 0.3333, 0.5378], ["N", 0.3333, 0.6667, 0.5378], ["N", 0.3333, 0.1667, 0.5378], ["N", 0.5, 0.5, 0.5378], ["N", 0.6667, 0.8333, 0.5378], ["N", 0.5, 0.0, 0.5378], ["N", 0.6667, 0.3333, 0.5378], ["N", 0.8333, 0.6667, 0.5378], ["N", 0.8333, 0.1667, 0.5378], ["Ga", 0.0, 0.5, 0.4954], ["Ga", 0.1667, 0.8333, 0.4954], ["Ga", 0.0, 0.0, 0.4954], ["Ga", 0.1667, 0.3333, 0.4954], ["Ga", 0.3333, 0.6667, 0.4954], ["Ga", 0.3333, 0.1667, 0.4954], ["Ga", 0.5, 0.5, 0.4954], ["Ga", 0.6667, 0.8333, 0.4954], ["Ga", 0.5, 0.0, 0.4954], ["Ga", 0.6667, 0.3333, 0.4954], ["Ga", 0.8333, 0.6667, 0.4954], ["Ga", 0.8333, 0.1667, 0.4954], ["N", 0.1667, 0.6667, 0.4815], ["N", 0.3333, 1.0, 0.4815], ["N", 0.1667, 0.1667, 0.4815], ["N", 0.3333, 0.5, 0.4815], ["N", 0.5, 0.8333, 0.4815], ["N", 0.5, 0.3333, 0.4815], ["N", 0.6667, 0.6667, 0.4815], ["N", 0.8333, 1.0, 0.4815], ["N", 0.6667, 0.1667, 0.4815], ["N", 0.8333, 0.5, 0.4815], ["N", 0.0, 0.8333, 0.4815], ["N", 1.0, 0.3333, 0.4815], ["Ga", 0.1667, 0.6667, 0.4391], ["Ga", 0.3333, 1.0, 0.4391], ["Ga", 0.1667, 0.1667, 0.4391], ["Ga", 0.3333, 0.5, 0.4391], ["Ga", 0.5, 0.8333, 0.4391], ["Ga", 0.5, 0.3333, 0.4391], ["Ga", 0.6667, 0.6667, 0.4391], ["Ga", 0.8333, 1.0, 0.4391], ["Ga", 0.6667, 0.1667, 0.4391], ["Ga", 0.8333, 0.5, 0.4391], ["Ga", 0.0, 0.8333, 0.4391], ["Ga", 1.0, 0.3333, 0.4391], ["N", 0.0, 0.5, 0.4253], ["N", 0.1667, 0.8333, 0.4253], ["N", 0.0, 0.0, 0.4253], ["N", 0.1667, 0.3333, 0.4253], ["N", 0.3333, 0.6667, 0.4253], ["N", 0.3333, 0.1667, 0.4253], ["N", 0.5, 0.5, 0.4253], ["N", 0.6667, 0.8333, 0.4253], ["N", 0.5, 0.0, 0.4253], ["N", 0.6667, 0.3333, 0.4253], ["N", 0.8333, 0.6667, 0.4253], ["N", 0.8333, 0.1667, 0.4253], ["Ga", 0.0, 0.5, 0.3829], ["Ga", 0.1667, 0.8333, 0.3829], ["Ga", 0.0, 0.0, 0.3829], ["Ga", 0.1667, 0.3333, 0.3829], ["Ga", 0.3333, 0.6667, 0.3829], ["Ga", 0.3333, 0.1667, 0.3829], ["Ga", 0.5, 0.5, 0.3829], ["Ga", 0.6667, 0.8333, 0.3829], ["Ga", 0.5, 0.0, 0.3829], ["Ga", 0.6667, 0.3333, 0.3829], ["Ga", 0.8333, 0.6667, 0.3829], ["Ga", 0.8333, 0.1667, 0.3829], ["N", 0.1667, 0.6667, 0.369], ["N", 0.3333, 1.0, 0.369], ["N", 0.1667, 0.1667, 0.369], ["N", 0.3333, 0.5, 0.369], ["N", 0.5, 0.8333, 0.369], ["N", 0.5, 0.3333, 0.369], ["N", 0.6667, 0.6667, 0.369], ["N", 0.8333, 1.0, 0.369], ["N", 0.6667, 0.1667, 0.369], ["N", 0.8333, 0.5, 0.369], ["N", 0.0, 0.8333, 0.369], ["N", 1.0, 0.3333, 0.369], ["H", 0.3333, 1.0, 0.3469], ["H", 0.1667, 0.1667, 0.3469], ["H", 0.3333, 0.5, 0.3469], ["H", 0.5, 0.8333, 0.3469], ["H", 0.6667, 0.6667, 0.3469], ["H", 0.6667, 0.1667, 0.3469], ["H", 0.8333, 0.5, 0.3469], ["H", 0.0, 0.8333, 0.3469], ["H", 1.0, 0.3333, 0.3469], ["Ga", 0.9987, 0.4969, 0.0071], ["Ga", 0.1633, 0.8283, 0.9981], ["Ga", 0.0053, 0.0006, 0.0041], ["Ga", 0.1687, 0.3297, 0.9975], ["Ga", 0.3234, 0.6599, 0.997], ["Ga", 0.3325, 0.1615, 0.9969], ["Ga", 0.4988, 0.4964, 0.9979], ["Ga", 0.6665, 0.8329, 0.0073], ["Ga", 0.5035, 0.0002, 0.9987], ["Ga", 0.667, 0.326, 0.9987], ["Ga", 0.8357, 0.6787, 0.9987], ["Ga", 0.8342, 0.1577, 1.0], ["N", 0.1647, 0.6647, 0.0149], ["N", 0.3322, 0.9951, 0.0126], ["N", 0.172, 0.1688, 0.0145], ["N", 0.3331, 0.4991, 0.0127], ["N", 0.4947, 0.8269, 0.0128], ["N", 0.5004, 0.3301, 0.0126], ["N", 0.6648, 0.6632, 0.0139], ["N", 0.8354, 0.9939, 0.0168], ["N", 0.6699, 0.1632, 0.0147], ["N", 0.8322, 0.5045, 0.0116], ["N", 0.0021, 0.8301, 0.0152], ["N", 0.0009, 0.3299, 0.0134], ["Ga", 0.1685, 0.6687, 0.0569], ["Ga", 0.333, 0.0001, 0.055], ["Ga", 0.1693, 0.1684, 0.0562], ["Ga", 0.3334, 0.5001, 0.055], ["Ga", 0.4971, 0.8326, 0.0562], ["Ga", 0.4991, 0.3322, 0.055], ["Ga", 0.666, 0.6642, 0.0567], ["Ga", 0.8345, 0.0004, 0.0582], ["Ga", 0.6667, 0.166, 0.0561], ["Ga", 0.8311, 0.5004, 0.0561], ["Ga", 0.0008, 0.8322, 0.0567], ["Ga", 0.0008, 0.3311, 0.0565], ["N", 0.0, 0.5, 0.0701], ["N", 0.1667, 0.8333, 0.0701], ["N", 0.0, 0.0, 0.0701], ["N", 0.1667, 0.3333, 0.0701], ["N", 0.3333, 0.6667, 0.0701], ["N", 0.3333, 0.1667, 0.0701], ["N", 0.5, 0.5, 0.0701], ["N", 0.6667, 0.8333, 0.0701], ["N", 0.5, 0.0, 0.0701], ["N", 0.6667, 0.3333, 0.0701], ["N", 0.8333, 0.6667, 0.0701], ["N", 0.8333, 0.1667, 0.0701], ["Ga", 0.0, 0.5, 0.1126], ["Ga", 0.1667, 0.8333, 0.1126], ["Ga", 0.0, 0.0, 0.1126], ["Ga", 0.1667, 0.3333, 0.1126], ["Ga", 0.3333, 0.6667, 0.1126], ["Ga", 0.3333, 0.1667, 0.1126], ["Ga", 0.5, 0.5, 0.1126], ["Ga", 0.6667, 0.8333, 0.1126], ["Ga", 0.5, 0.0, 0.1126], ["Ga", 0.6667, 0.3333, 0.1126], ["Ga", 0.8333, 0.6667, 0.1126], ["Ga", 0.8333, 0.1667, 0.1126], ["N", 0.1667, 0.6667, 0.1264], ["N", 0.3333, 1.0, 0.1264], ["N", 0.1667, 0.1667, 0.1264], ["N", 0.3333, 0.5, 0.1264], ["N", 0.5, 0.8333, 0.1264], ["N", 0.5, 0.3333, 0.1264], ["N", 0.6667, 0.6667, 0.1264], ["N", 0.8333, 1.0, 0.1264], ["N", 0.6667, 0.1667, 0.1264], ["N", 0.8333, 0.5, 0.1264], ["N", 0.0, 0.8333, 0.1264], ["N", 1.0, 0.3333, 0.1264], ["Ga", 0.1667, 0.6667, 0.1688], ["Ga", 0.3333, 1.0, 0.1688], ["Ga", 0.1667, 0.1667, 0.1688], ["Ga", 0.3333, 0.5, 0.1688], ["Ga", 0.5, 0.8333, 0.1688], ["Ga", 0.5, 0.3333, 0.1688], ["Ga", 0.6667, 0.6667, 0.1688], ["Ga", 0.8333, 1.0, 0.1688], ["Ga", 0.6667, 0.1667, 0.1688], ["Ga", 0.8333, 0.5, 0.1688], ["Ga", 0.0, 0.8333, 0.1688], ["Ga", 1.0, 0.3333, 0.1688], ["N", 0.0, 0.5, 0.1827], ["N", 0.1667, 0.8333, 0.1827], ["N", 0.0, 0.0, 0.1827], ["N", 0.1667, 0.3333, 0.1827], ["N", 0.3333, 0.6667, 0.1827], ["N", 0.3333, 0.1667, 0.1827], ["N", 0.5, 0.5, 0.1827], ["N", 0.6667, 0.8333, 0.1827], ["N", 0.5, 0.0, 0.1827], ["N", 0.6667, 0.3333, 0.1827], ["N", 0.8333, 0.6667, 0.1827], ["N", 0.8333, 0.1667, 0.1827], ["Ga", 0.0, 0.5, 0.2251], ["Ga", 0.1667, 0.8333, 0.2251], ["Ga", 0.0, 0.0, 0.2251], ["Ga", 0.1667, 0.3333, 0.2251], ["Ga", 0.3333, 0.6667, 0.2251], ["Ga", 0.3333, 0.1667, 0.2251], ["Ga", 0.5, 0.5, 0.2251], ["Ga", 0.6667, 0.8333, 0.2251], ["Ga", 0.5, 0.0, 0.2251], ["Ga", 0.6667, 0.3333, 0.2251], ["Ga", 0.8333, 0.6667, 0.2251], ["Ga", 0.8333, 0.1667, 0.2251], ["N", 0.1667, 0.6667, 0.239], ["N", 0.3333, 1.0, 0.239], ["N", 0.1667, 0.1667, 0.239], ["N", 0.3333, 0.5, 0.239], ["N", 0.5, 0.8333, 0.239], ["N", 0.5, 0.3333, 0.239], ["N", 0.6667, 0.6667, 0.239], ["N", 0.8333, 1.0, 0.239], ["N", 0.6667, 0.1667, 0.239], ["N", 0.8333, 0.5, 0.239], ["N", 0.0, 0.8333, 0.239], ["N", 1.0, 0.3333, 0.239], ["H", 0.3333, 1.0, 0.2611], ["H", 0.1667, 0.1667, 0.2611], ["H", 0.3333, 0.5, 0.2611], ["H", 0.5, 0.8333, 0.2611], ["H", 0.6667, 0.6667, 0.2611], ["H", 0.6667, 0.1667, 0.2611], ["H", 0.8333, 0.5, 0.2611], ["H", 0.0, 0.8333, 0.2611], ["H", 1.0, 0.3333, 0.2611], ["B", 0.7912, 0.5731, 0.8943], ["B", 0.8595, 0.5793, 0.7201], ["O", 0.7224, 0.1522, 0.7388], ["O", 0.5979, 0.2244, 0.6917], ["O", 0.838, 0.7538, 0.9609], ["O", 0.3356, 0.9767, 0.6871], ["O", 0.6189, 0.8169, 0.816], ["O", 0.5989, 0.3412, 0.7495], ["O", 0.1559, 0.7934, 0.8994], ["O", 0.9927, 0.2194, 0.9018], ["B", 0.5353, 0.2486, 0.8307], ["Y", 0.7171, 0.1478, 0.9351], ["O", 0.6003, 0.3899, 0.8268], ["Y", 0.0732, 0.6076, 0.9274], ["O", 0.2177, 0.6065, 0.7535], ["O", 0.3117, 0.9032, 0.8373], ["Y", 0.2272, 0.5268, 0.8109], ["O", 0.698, 0.0151, 0.8495], ["O", 0.4545, 0.5026, 0.6484], ["O", 0.8309, 0.4287, 0.8362], ["O", 0.3635, 0.139, 0.6488], ["B", 0.5346, 0.8499, 0.7991], ["O", 0.2268, 0.0323, 0.9023], ["O", 0.0702, 0.8941, 0.865], ["O", 0.3352, 0.9617, 0.7872], ["O", 0.4681, 0.9904, 0.6467], ["O", 0.8147, 0.5575, 0.7483], ["Y", 0.231, 0.4259, 0.73], ["O", 0.5093, 0.5046, 0.9584], ["O", 0.1794, 0.3167, 0.9586], ["O", 0.2682, 0.6313, 0.959], ["B", 0.3947, 0.9905, 0.7156], ["O", 0.3013, 0.3551, 0.6881], ["O", 0.4963, 0.6912, 0.9081], ["Y", 0.1666, 0.9838, 0.7592], ["O", 0.6335, 0.8271, 0.6494], ["O", 0.1386, 0.7788, 0.7416], ["B", 0.7229, 0.9306, 0.8325], ["O", 0.0574, 0.4056, 0.6999], ["O", 0.392, 0.7883, 0.8054], ["O", 0.8552, 0.9539, 0.8279], ["O", 0.3455, 0.3373, 0.9077], ["Y", 0.3677, 0.3592, 0.8611], ["O", 0.9274, 0.3642, 0.9293], ["O", 0.6743, 0.3048, 0.9602], ["O", 0.4614, 0.5086, 0.7345], ["O", 0.8852, 0.172, 0.6511], ["Y", 0.8205, 0.7931, 0.7913], ["O", 0.837, 0.1045, 0.9639], ["O", 0.577, 0.1607, 0.82], ["B", 0.552, 0.6491, 0.7344], ["O", 0.7814, 0.6696, 0.8763], ["O", 0.856, 0.6787, 0.7044], ["O", 0.6026, 0.4305, 0.6817], ["B", 0.145, 0.9044, 0.8896], ["O", 0.0438, 0.8816, 0.798], ["Y", 0.804, 0.23, 0.6962], ["Y", 0.6723, 0.6491, 0.6751], ["O", 0.2116, 0.3693, 0.7774], ["Y", 0.958, 0.6788, 0.8496], ["B", 0.9788, 0.026, 0.7254], ["B", 0.3419, 0.8873, 0.8099], ["O", 0.5532, 0.7217, 0.7085], ["O", 0.2083, 0.3356, 0.6432], ["B", 0.0219, 0.3494, 0.913], ["O", 0.0675, 0.5829, 0.825], ["O", 0.2492, 0.1738, 0.7905], ["O", 0.5456, 0.157, 0.9056], ["B", 0.3271, 0.4034, 0.6599], ["Y", 0.4442, 0.8201, 0.6789], ["O", 0.9434, 0.1228, 0.7155], ["Y", 0.9555, 0.1616, 0.8552], ["Y", 0.6962, 0.945, 0.7358], ["O", 0.9978, 0.3458, 0.8294], ["O", 0.3348, 0.1479, 0.9568], ["O", 0.037, 0.9921, 0.9655], ["Y", 0.5085, 0.0363, 0.8657], ["O", 0.3559, 0.5154, 0.839], ["O", 0.8392, 0.6925, 0.646], ["B", 0.2374, 0.2621, 0.7723], ["B", 0.1511, 0.651, 0.6545], ["O", 0.4186, 0.1894, 0.8484], ["O", 0.9203, 0.9535, 0.7505], ["Y", 0.5228, 0.3224, 0.9327], ["B", 0.3932, 0.0442, 0.6602], ["B", 0.7282, 0.9192, 0.6711], ["O", 0.9386, 0.9071, 0.9209], ["O", 0.4467, 0.9066, 0.722], ["B", 0.7215, 0.4339, 0.7618], ["O", 0.2928, 0.6692, 0.647], ["O", 0.515, 0.9961, 0.9597], ["B", 0.9415, 0.8817, 0.9495], ["O", 0.7032, 0.3365, 0.6478], ["O", 0.6419, 0.7273, 0.7558], ["Y", 0.4478, 0.2974, 0.716], ["O", 0.5949, 0.9469, 0.7783], ["O", 0.6694, 0.9276, 0.9114], ["O", 0.9056, 0.558, 0.892], ["O", 0.7508, 0.3957, 0.7876], ["Y", 0.3348, 0.5076, 0.9333], ["O", 0.1462, 0.4699, 0.9062], ["O", 0.3856, 0.0807, 0.7344], ["O", 0.2435, 0.2345, 0.7426], ["Y", 0.0568, 0.159, 0.6725], ["B", 0.5313, 0.8311, 0.9064], ["Y", 0.7139, 0.7402, 0.9163], ["B", 0.6336, 0.3313, 0.6724], ["Y", 0.1396, 0.1476, 0.928], ["O", 0.4347, 0.8684, 0.8988], ["B", 0.1834, 0.6981, 0.748], ["O", 0.0762, 0.0062, 0.7101], ["O", 0.9082, 0.4914, 0.7085], ["Y", 0.1979, 0.0347, 0.83], ["Y", 0.5711, 0.1387, 0.7715], ["Y", 0.0224, 0.8324, 0.6748], ["O", 0.1589, 0.1926, 0.8502], ["B", 0.7457, 0.4606, 0.8157], ["O", 0.6765, 0.9897, 0.6868], ["O", 0.1393, 0.6505, 0.6876], ["O", 0.0618, 0.0052, 0.6451], ["O", 0.8299, 0.8962, 0.68], ["B", 0.9611, 0.4469, 0.8298], ["O", 0.1462, 0.7976, 0.959], ["O", 0.0361, 0.525, 0.6451], ["O", 0.1512, 0.7817, 0.6452], ["B", 0.0391, 0.5183, 0.6973], ["O", 0.799, 0.6093, 0.813], ["O", 0.6915, 0.5191, 0.9151], ["Y", 0.3362, 0.9539, 0.933]]}, "structure_after_r2scan": {"lattice_angstrom": [[9.567, 5.524, 0.0], [-9.567, 5.524, 0.0], [0.0, 0.0, 46.15]], "sites_fractional": [["Ga", 0.0011, 0.5016, 0.6073], ["Ga", 0.1637, 0.8273, 0.6063], ["Ga", 0.0056, 0.9999, 0.6075], ["Ga", 0.1692, 0.3365, 0.6043], ["Ga", 0.3271, 0.6675, 0.6073], ["Ga", 0.3333, 0.1628, 0.6091], ["Ga", 0.4922, 0.5001, 0.6076], ["Ga", 0.6647, 0.8351, 0.6081], ["Ga", 0.4985, 0.0024, 0.6069], ["Ga", 0.6708, 0.3367, 0.609], ["Ga", 0.8345, 0.6689, 0.6076], ["Ga", 0.8401, 0.1694, 0.612], ["N", 0.1654, 0.6655, 0.5915], ["N", 0.3303, 0.9979, 0.5935], ["N", 0.1716, 0.1686, 0.5933], ["N", 0.3333, 0.506, 0.5925], ["N", 0.4984, 0.8346, 0.5946], ["N", 0.5, 0.3345, 0.5959], ["N", 0.6619, 0.6661, 0.595], ["N", 0.8348, 0.0001, 0.5957], ["N", 0.671, 0.1679, 0.5958], ["N", 0.8336, 0.5016, 0.594], ["N", 0.0007, 0.8332, 0.5929], ["N", 0.9991, 0.3326, 0.5941], ["Ga", 0.1665, 0.6664, 0.5506], ["Ga", 0.3325, 0.9997, 0.5515], ["Ga", 0.1678, 0.1663, 0.5514], ["Ga", 0.3337, 0.5015, 0.5509], ["Ga", 0.4994, 0.8332, 0.5519], ["Ga", 0.5, 0.3332, 0.5525], ["Ga", 0.6661, 0.6667, 0.5521], ["Ga", 0.8338, 0.0008, 0.5526], ["Ga", 0.6684, 0.1672, 0.5527], ["Ga", 0.8336, 0.5005, 0.5519], ["Ga", 0.0002, 0.8333, 0.5513], ["Ga", 0.9988, 0.333, 0.5518], ["N", 0.0, 0.5, 0.5378], ["N", 0.1667, 0.8333, 0.5378], ["N", 0.0, 0.0, 0.5378], ["N", 0.1667, 0.3333, 0.5378], ["N", 0.3333, 0.6667, 0.5378], ["N", 0.3333, 0.1667, 0.5378], ["N", 0.5, 0.5, 0.5378], ["N", 0.6667, 0.8333, 0.5378], ["N", 0.5, 0.0, 0.5378], ["N", 0.6667, 0.3333, 0.5378], ["N", 0.8333, 0.6667, 0.5378], ["N", 0.8333, 0.1667, 0.5378], ["Ga", 0.0, 0.5, 0.4954], ["Ga", 0.1667, 0.8333, 0.4954], ["Ga", 0.0, 0.0, 0.4954], ["Ga", 0.1667, 0.3333, 0.4954], ["Ga", 0.3333, 0.6667, 0.4954], ["Ga", 0.3333, 0.1667, 0.4954], ["Ga", 0.5, 0.5, 0.4954], ["Ga", 0.6667, 0.8333, 0.4954], ["Ga", 0.5, 0.0, 0.4954], ["Ga", 0.6667, 0.3333, 0.4954], ["Ga", 0.8333, 0.6667, 0.4954], ["Ga", 0.8333, 0.1667, 0.4954], ["N", 0.1667, 0.6667, 0.4815], ["N", 0.3333, 1.0, 0.4815], ["N", 0.1667, 0.1667, 0.4815], ["N", 0.3333, 0.5, 0.4815], ["N", 0.5, 0.8333, 0.4815], ["N", 0.5, 0.3333, 0.4815], ["N", 0.6667, 0.6667, 0.4815], ["N", 0.8333, 1.0, 0.4815], ["N", 0.6667, 0.1667, 0.4815], ["N", 0.8333, 0.5, 0.4815], ["N", 0.0, 0.8333, 0.4815], ["N", 1.0, 0.3333, 0.4815], ["Ga", 0.1667, 0.6667, 0.4391], ["Ga", 0.3333, 1.0, 0.4391], ["Ga", 0.1667, 0.1667, 0.4391], ["Ga", 0.3333, 0.5, 0.4391], ["Ga", 0.5, 0.8333, 0.4391], ["Ga", 0.5, 0.3333, 0.4391], ["Ga", 0.6667, 0.6667, 0.4391], ["Ga", 0.8333, 1.0, 0.4391], ["Ga", 0.6667, 0.1667, 0.4391], ["Ga", 0.8333, 0.5, 0.4391], ["Ga", 0.0, 0.8333, 0.4391], ["Ga", 1.0, 0.3333, 0.4391], ["N", 0.0, 0.5, 0.4253], ["N", 0.1667, 0.8333, 0.4253], ["N", 0.0, 0.0, 0.4253], ["N", 0.1667, 0.3333, 0.4253], ["N", 0.3333, 0.6667, 0.4253], ["N", 0.3333, 0.1667, 0.4253], ["N", 0.5, 0.5, 0.4253], ["N", 0.6667, 0.8333, 0.4253], ["N", 0.5, 0.0, 0.4253], ["N", 0.6667, 0.3333, 0.4253], ["N", 0.8333, 0.6667, 0.4253], ["N", 0.8333, 0.1667, 0.4253], ["Ga", 0.0, 0.5, 0.3829], ["Ga", 0.1667, 0.8333, 0.3829], ["Ga", 0.0, 0.0, 0.3829], ["Ga", 0.1667, 0.3333, 0.3829], ["Ga", 0.3333, 0.6667, 0.3829], ["Ga", 0.3333, 0.1667, 0.3829], ["Ga", 0.5, 0.5, 0.3829], ["Ga", 0.6667, 0.8333, 0.3829], ["Ga", 0.5, 0.0, 0.3829], ["Ga", 0.6667, 0.3333, 0.3829], ["Ga", 0.8333, 0.6667, 0.3829], ["Ga", 0.8333, 0.1667, 0.3829], ["N", 0.1667, 0.6667, 0.369], ["N", 0.3333, 1.0, 0.369], ["N", 0.1667, 0.1667, 0.369], ["N", 0.3333, 0.5, 0.369], ["N", 0.5, 0.8333, 0.369], ["N", 0.5, 0.3333, 0.369], ["N", 0.6667, 0.6667, 0.369], ["N", 0.8333, 1.0, 0.369], ["N", 0.6667, 0.1667, 0.369], ["N", 0.8333, 0.5, 0.369], ["N", 0.0, 0.8333, 0.369], ["N", 1.0, 0.3333, 0.369], ["H", 0.3333, 1.0, 0.3469], ["H", 0.1667, 0.1667, 0.3469], ["H", 0.3333, 0.5, 0.3469], ["H", 0.5, 0.8333, 0.3469], ["H", 0.6667, 0.6667, 0.3469], ["H", 0.6667, 0.1667, 0.3469], ["H", 0.8333, 0.5, 0.3469], ["H", 0.0, 0.8333, 0.3469], ["H", 1.0, 0.3333, 0.3469], ["Ga", 0.0006, 0.4997, 0.0066], ["Ga", 0.1636, 0.8295, 0.9983], ["Ga", 0.0056, 0.0024, 0.0038], ["Ga", 0.1687, 0.3313, 0.9977], ["Ga", 0.3237, 0.6617, 0.9975], ["Ga", 0.3329, 0.1635, 0.9971], ["Ga", 0.499, 0.4985, 0.9981], ["Ga", 0.6679, 0.8353, 0.0062], ["Ga", 0.5037, 0.0019, 0.9987], ["Ga", 0.6668, 0.3279, 0.9987], ["Ga", 0.8358, 0.6809, 0.9988], ["Ga", 0.8339, 0.1601, 0.0003], ["N", 0.1656, 0.667, 0.0152], ["N", 0.3326, 0.997, 0.0127], ["N", 0.1723, 0.1701, 0.0144], ["N", 0.3331, 0.5003, 0.0129], ["N", 0.4961, 0.8289, 0.0128], ["N", 0.5004, 0.3318, 0.0126], ["N", 0.6652, 0.6653, 0.0139], ["N", 0.8363, 0.9959, 0.0166], ["N", 0.6697, 0.1652, 0.0148], ["N", 0.8331, 0.5062, 0.0115], ["N", 0.0025, 0.8323, 0.0152], ["N", 0.0013, 0.3321, 0.0135], ["Ga", 0.1684, 0.6689, 0.0569], ["Ga", 0.333, 0.0003, 0.055], ["Ga", 0.1694, 0.1685, 0.0561], ["Ga", 0.3333, 0.5001, 0.055], ["Ga", 0.4975, 0.8328, 0.056], ["Ga", 0.4989, 0.3324, 0.0549], ["Ga", 0.6659, 0.6647, 0.0565], ["Ga", 0.8345, 0.0004, 0.0579], ["Ga", 0.6664, 0.1662, 0.0561], ["Ga", 0.8313, 0.5007, 0.0559], ["Ga", 0.0009, 0.8326, 0.0566], ["Ga", 0.0009, 0.3316, 0.0564], ["N", 0.0, 0.5, 0.0701], ["N", 0.1667, 0.8333, 0.0701], ["N", 0.0, 0.0, 0.0701], ["N", 0.1667, 0.3333, 0.0701], ["N", 0.3333, 0.6667, 0.0701], ["N", 0.3333, 0.1667, 0.0701], ["N", 0.5, 0.5, 0.0701], ["N", 0.6667, 0.8333, 0.0701], ["N", 0.5, 0.0, 0.0701], ["N", 0.6667, 0.3333, 0.0701], ["N", 0.8333, 0.6667, 0.0701], ["N", 0.8333, 0.1667, 0.0701], ["Ga", 0.0, 0.5, 0.1126], ["Ga", 0.1667, 0.8333, 0.1126], ["Ga", 0.0, 0.0, 0.1126], ["Ga", 0.1667, 0.3333, 0.1126], ["Ga", 0.3333, 0.6667, 0.1126], ["Ga", 0.3333, 0.1667, 0.1126], ["Ga", 0.5, 0.5, 0.1126], ["Ga", 0.6667, 0.8333, 0.1126], ["Ga", 0.5, 0.0, 0.1126], ["Ga", 0.6667, 0.3333, 0.1126], ["Ga", 0.8333, 0.6667, 0.1126], ["Ga", 0.8333, 0.1667, 0.1126], ["N", 0.1667, 0.6667, 0.1264], ["N", 0.3333, 1.0, 0.1264], ["N", 0.1667, 0.1667, 0.1264], ["N", 0.3333, 0.5, 0.1264], ["N", 0.5, 0.8333, 0.1264], ["N", 0.5, 0.3333, 0.1264], ["N", 0.6667, 0.6667, 0.1264], ["N", 0.8333, 1.0, 0.1264], ["N", 0.6667, 0.1667, 0.1264], ["N", 0.8333, 0.5, 0.1264], ["N", 0.0, 0.8333, 0.1264], ["N", 1.0, 0.3333, 0.1264], ["Ga", 0.1667, 0.6667, 0.1688], ["Ga", 0.3333, 1.0, 0.1688], ["Ga", 0.1667, 0.1667, 0.1688], ["Ga", 0.3333, 0.5, 0.1688], ["Ga", 0.5, 0.8333, 0.1688], ["Ga", 0.5, 0.3333, 0.1688], ["Ga", 0.6667, 0.6667, 0.1688], ["Ga", 0.8333, 1.0, 0.1688], ["Ga", 0.6667, 0.1667, 0.1688], ["Ga", 0.8333, 0.5, 0.1688], ["Ga", 0.0, 0.8333, 0.1688], ["Ga", 1.0, 0.3333, 0.1688], ["N", 0.0, 0.5, 0.1827], ["N", 0.1667, 0.8333, 0.1827], ["N", 0.0, 0.0, 0.1827], ["N", 0.1667, 0.3333, 0.1827], ["N", 0.3333, 0.6667, 0.1827], ["N", 0.3333, 0.1667, 0.1827], ["N", 0.5, 0.5, 0.1827], ["N", 0.6667, 0.8333, 0.1827], ["N", 0.5, 0.0, 0.1827], ["N", 0.6667, 0.3333, 0.1827], ["N", 0.8333, 0.6667, 0.1827], ["N", 0.8333, 0.1667, 0.1827], ["Ga", 0.0, 0.5, 0.2251], ["Ga", 0.1667, 0.8333, 0.2251], ["Ga", 0.0, 0.0, 0.2251], ["Ga", 0.1667, 0.3333, 0.2251], ["Ga", 0.3333, 0.6667, 0.2251], ["Ga", 0.3333, 0.1667, 0.2251], ["Ga", 0.5, 0.5, 0.2251], ["Ga", 0.6667, 0.8333, 0.2251], ["Ga", 0.5, 0.0, 0.2251], ["Ga", 0.6667, 0.3333, 0.2251], ["Ga", 0.8333, 0.6667, 0.2251], ["Ga", 0.8333, 0.1667, 0.2251], ["N", 0.1667, 0.6667, 0.239], ["N", 0.3333, 1.0, 0.239], ["N", 0.1667, 0.1667, 0.239], ["N", 0.3333, 0.5, 0.239], ["N", 0.5, 0.8333, 0.239], ["N", 0.5, 0.3333, 0.239], ["N", 0.6667, 0.6667, 0.239], ["N", 0.8333, 1.0, 0.239], ["N", 0.6667, 0.1667, 0.239], ["N", 0.8333, 0.5, 0.239], ["N", 0.0, 0.8333, 0.239], ["N", 1.0, 0.3333, 0.239], ["H", 0.3333, 1.0, 0.2611], ["H", 0.1667, 0.1667, 0.2611], ["H", 0.3333, 0.5, 0.2611], ["H", 0.5, 0.8333, 0.2611], ["H", 0.6667, 0.6667, 0.2611], ["H", 0.6667, 0.1667, 0.2611], ["H", 0.8333, 0.5, 0.2611], ["H", 0.0, 0.8333, 0.2611], ["H", 1.0, 0.3333, 0.2611], ["B", 0.7905, 0.5783, 0.893], ["B", 0.8572, 0.5809, 0.7182], ["O", 0.7188, 0.1614, 0.7382], ["O", 0.5892, 0.2277, 0.6915], ["O", 0.8355, 0.7588, 0.9612], ["O", 0.3334, 0.9815, 0.6873], ["O", 0.6215, 0.8297, 0.8165], ["O", 0.5921, 0.3474, 0.7495], ["O", 0.1577, 0.8022, 0.9001], ["O", 0.9905, 0.2254, 0.902], ["B", 0.5337, 0.2558, 0.8303], ["Y", 0.7155, 0.1513, 0.9348], ["O", 0.5991, 0.3968, 0.826], ["Y", 0.0709, 0.6139, 0.9265], ["O", 0.2199, 0.6167, 0.7549], ["O", 0.3098, 0.912, 0.8378], ["Y", 0.2307, 0.5398, 0.8109], ["O", 0.6993, 0.0266, 0.8503], ["O", 0.4528, 0.5066, 0.6483], ["O", 0.8318, 0.4398, 0.835], ["O", 0.3588, 0.1424, 0.649], ["B", 0.5372, 0.8622, 0.7995], ["O", 0.2279, 0.0399, 0.902], ["O", 0.0682, 0.8989, 0.8654], ["O", 0.3325, 0.9693, 0.7876], ["O", 0.4673, 0.9971, 0.647], ["O", 0.8149, 0.5552, 0.7465], ["Y", 0.2298, 0.4346, 0.7308], ["O", 0.5083, 0.5088, 0.9587], ["O", 0.1789, 0.3192, 0.9587], ["O", 0.2646, 0.6308, 0.9599], ["B", 0.3908, 0.9968, 0.7159], ["O", 0.2995, 0.3646, 0.6884], ["O", 0.4962, 0.6973, 0.9095], ["Y", 0.162, 0.989, 0.7601], ["O", 0.6325, 0.8339, 0.6494], ["O", 0.134, 0.7834, 0.7424], ["B", 0.7254, 0.9441, 0.8329], ["O", 0.054, 0.4062, 0.7002], ["O", 0.3954, 0.8011, 0.8063], ["O", 0.858, 0.9684, 0.8282], ["O", 0.3447, 0.3435, 0.9079], ["Y", 0.3692, 0.3699, 0.8613], ["O", 0.9234, 0.3703, 0.9289], ["O", 0.6704, 0.3066, 0.9603], ["O", 0.4593, 0.5173, 0.735], ["O", 0.8799, 0.1749, 0.6512], ["Y", 0.8171, 0.8041, 0.7916], ["O", 0.8326, 0.1083, 0.9641], ["O", 0.5736, 0.166, 0.8198], ["B", 0.5484, 0.658, 0.7347], ["O", 0.775, 0.6719, 0.8752], ["O", 0.8533, 0.6839, 0.7039], ["O", 0.6009, 0.4377, 0.6825], ["B", 0.1446, 0.9109, 0.8898], ["O", 0.0402, 0.8872, 0.7995], ["Y", 0.7968, 0.2351, 0.6954], ["Y", 0.668, 0.655, 0.6753], ["O", 0.2134, 0.3793, 0.7783], ["Y", 0.9545, 0.689, 0.8475], ["B", 0.9752, 0.0303, 0.7257], ["B", 0.3409, 0.8967, 0.8104], ["O", 0.5475, 0.7287, 0.7087], ["O", 0.2051, 0.3411, 0.6435], ["B", 0.0187, 0.3551, 0.913], ["O", 0.0686, 0.5954, 0.8239], ["O", 0.2438, 0.1792, 0.7911], ["O", 0.543, 0.1624, 0.9058], ["B", 0.3246, 0.4095, 0.6599], ["Y", 0.4407, 0.8274, 0.6794], ["O", 0.936, 0.1246, 0.7161], ["Y", 0.9576, 0.1757, 0.855], ["Y", 0.6962, 0.9549, 0.7356], ["O", 0.0007, 0.3591, 0.8292], ["O", 0.3348, 0.1522, 0.957], ["O", 0.0355, 0.9968, 0.965], ["Y", 0.5074, 0.044, 0.866], ["O", 0.3551, 0.5252, 0.8398], ["O", 0.8348, 0.699, 0.646], ["B", 0.2351, 0.2698, 0.7729], ["B", 0.1512, 0.6561, 0.6548], ["O", 0.4187, 0.199, 0.8486], ["O", 0.9202, 0.9595, 0.7513], ["Y", 0.5221, 0.3277, 0.9324], ["B", 0.3914, 0.0496, 0.6604], ["B", 0.7249, 0.9252, 0.6713], ["O", 0.9377, 0.9078, 0.9205], ["O", 0.4447, 0.9149, 0.7227], ["B", 0.7186, 0.4373, 0.7608], ["O", 0.2931, 0.6754, 0.647], ["O", 0.5128, 0.9982, 0.9598], ["B", 0.9404, 0.8851, 0.9492], ["O", 0.6998, 0.3434, 0.6482], ["O", 0.6378, 0.7374, 0.756], ["Y", 0.4424, 0.3033, 0.7161], ["O", 0.5977, 0.959, 0.7787], ["O", 0.6704, 0.9323, 0.9125], ["O", 0.9084, 0.5692, 0.8903], ["O", 0.7479, 0.4003, 0.7868], ["Y", 0.3332, 0.5119, 0.9336], ["O", 0.1441, 0.4755, 0.9068], ["O", 0.3794, 0.0862, 0.7345], ["O", 0.2407, 0.2438, 0.7431], ["Y", 0.0528, 0.1684, 0.6733], ["B", 0.5325, 0.8377, 0.9071], ["Y", 0.7127, 0.7421, 0.9162], ["B", 0.6283, 0.337, 0.6726], ["Y", 0.1392, 0.153, 0.9275], ["O", 0.4368, 0.8758, 0.8992], ["B", 0.1823, 0.7057, 0.749], ["O", 0.0732, 0.0121, 0.7104], ["O", 0.9048, 0.4947, 0.7056], ["Y", 0.1964, 0.0442, 0.831], ["Y", 0.5662, 0.1451, 0.7711], ["Y", 0.0176, 0.8402, 0.6746], ["O", 0.1592, 0.202, 0.8515], ["B", 0.7432, 0.4676, 0.8144], ["O", 0.6724, 0.996, 0.6867], ["O", 0.1432, 0.6524, 0.6881], ["O", 0.0538, 0.0125, 0.6457], ["O", 0.8227, 0.8988, 0.6817], ["B", 0.9627, 0.4594, 0.8287], ["O", 0.1448, 0.7998, 0.9593], ["O", 0.0355, 0.5285, 0.6457], ["O", 0.1478, 0.785, 0.6458], ["B", 0.0373, 0.5193, 0.696], ["O", 0.7943, 0.6161, 0.8114], ["O", 0.6937, 0.5227, 0.9145], ["Y", 0.3353, 0.9596, 0.9331]]}, "definitions": "The barrier for holes is the channel's valence edge less the insulator's, and that for electrons is the insulator's conduction edge less the channel's. By our own rule, the glass's valence edge passes over one filled level for every 20 anions, which in oxides usually puts it 0.2 to 0.7 eV under the highest, and with nitrogen can put it further. Its conduction edge passes over up to as many empty levels that are spread over fewer than ten atoms.", "run_times": ["r²SCAN and HSE06 on the channel's crystal (4 atoms): 11 s on 16 vCPUs (Intel Xeon).", "melt, quench and vibrations of the glass with PET-MAD, 6 runs (110 atoms): 955 to 2,350 s each on 4 vCPUs (AMD EPYC, Intel Xeon).", "r²SCAN relaxation of the glass in the DFT code, 6 runs (110 atoms): 108 to 601 s each on 16 vCPUs (AMD EPYC, Intel Xeon).", "levels of the glass in the DFT code, once with HSE06 and twice with dielectric-dependent PBE0, 6 runs (110 atoms): 161 to 484 s each on 16 vCPUs (AMD EPYC, Intel Xeon).", "melt and quench of the insulator on the channel with PET-MAD, 10 runs (297 atoms): 706 to 1,628 s each on 16 vCPUs (AMD EPYC, Intel Xeon).", "r²SCAN relaxation of the stack in the DFT code, 10 runs (387 atoms): 352 to 535 s each on 16 vCPUs (AMD EPYC, Intel Xeon)."]}